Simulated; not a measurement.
{"formula": "YCuGa6", "space_group": "P4/mmm", "property": "optical response and colour of a metal", "method": {"name": "r²SCAN", "program": "dft", "known_error": "In our tests on 21 metals, its reflectance near 633 nm missed the measured one by 4 percentage points in the median, but by 19 to 28 in copper, TiN and AuAl₂, and in an earlier test by 38 in VN."}, "notes": ["The spectrum is that of independent particles, without local fields or spin–orbit coupling. The free electrons' damping isn't calculated, but taken as 0.1 eV. The transitions between bands are smeared by 0.1 eV, and their lifetimes, which would smooth peaks and dips, are left out.", "A reflectance is a flat surface's at normal incidence, and the colour is that of its mirror reflection in daylight. They and ε are means over polarisations. The film is free-standing and has that mean ε, and the sunlight is AM1.5G. The sphere is far smaller than the wavelength, and a value for a range is a mean over photon energy. The dip is the lowest clear local minimum from 390 to 750 nm, and its place is only rough.", "The lowest plasmon is taken as the first energy at which ε₁ rises through zero with an ε₂ under 2, or under 5 if that zero is sharp. The strongest peak of energy loss can lie far higher. Over 8 eV ε₁ often grazes zero, so the plasmon can be many eV wide, and another zero could have counted. Its energy hasn't been tested against measurement."], "values": {"unscreened_plasma_energy_of_free_electrons_eV": 4.67, "least_unscreened_plasma_energy_over_polarisations_eV": 3.49, "polarisation_of_plasmon_and_onset": "across c", "lowest_plasmon_eV": 14.15, "interband_onset_eV": null, "reflectance_percent": {"450 nm": 64, "550 nm": 61, "633 nm": 62, "650 nm": 62}, "permittivity_at_633_nm": {"ε1": -2.8, "ε2": 27}, "dip_in_reflectance": {"wavelength_nm": 560, "reflectance_percent": 61}, "interband_ε2": {"0.5 eV": 128, "0.75 eV": 83, "1 eV": 47, "1.25 eV": 37, "1.5 eV": 29, "2 eV": 27, "3 eV": 23, "5 eV": 6.3}, "plasmonic_quality_−ε1/ε2_at_633_nm": 0.1, "colour_CIELAB": {"L*": 83, "a*": 0, "b*": -2, "C*": 2}, "sunlight_absorbed_by_an_opaque_piece_percent": 32, "daylight_through_a_10_nm_film_percent": 15, "width_of_hyperbolic_range_eV": 0.0, "absorption_of_a_small_sphere_in_water_um2_per_um3": {"400 to 700 nm": 9.6, "700 to 1350 nm": 3.5}, "mean_interband_ε2_from_800_to_2500_nm": 59}, "structure": {"cell": {"a": 4.346, "c": 7.551}, "sites": [["Y", "1a", 0, 0, 0], ["Cu", "1b", 0, 0, 0.5], ["Ga", "2h", 0.5, 0.5, 0.1567], ["Ga", "4i", 0, 0.5, 0.3302]], "relaxed_in": "r²SCAN", "starting_structure": "a calculated one from the Alexandria database"}, "ground_state": {"method": "r²SCAN", "program": "dft", "energy_above_hull_meV_per_atom": 23, "magnetic_order": "none"}, "notes_on_the_results": {"notes": ["The free electrons' plasma energy is 4.67 eV (5.2 across c and 3.5 along c). The plasmon is given for light polarised across c, where the crystal conducts best. With the transitions between bands, the lowest plasmon lies at 14.15 eV, where that polarisation's ε₁ rises through zero and ε₂, with the free electrons' part, is 0.22.", "For light polarised across c, the ε₂ of the transitions between bands is already over 1 at 0.3 eV, the lowest energy that is looked at, so no onset is given. A clear window, in which it stays under 1 just above the plasmon, is looked for only where the plasmon lies under 5 eV.", "At 633 nm, by axis, ε is −8.0 + 26i across c and 7.4 + 31i along c. Depending on the polarisation, it reflects 64% across c and 57% along c, a contrast of 6 points by the unrounded values.", "The absorption of a small sphere of it in water has no strong, clear peak between 0.5 and 5 eV, but rises to 65 μm² per μm³ by 5 eV. The sphere's plasmon needs ε₁ near −3.5 and a small ε₂.", "From 0.57 eV to 2.41 eV, ε₁ is negative for one polarisation and positive for another. But to count as hyperbolic it has to be larger in size than ε₂ in both, and no such range is 0.05 eV wide. Within that stretch it comes nearest at 1.04 eV, where ε is −48 + 51i across c and 13 + 39i along c."]}, "run_times": {"this_property": ["r²SCAN single point with independent-particle optics (8 atoms, 392 k-points, 196-point k-mesh for the optics, 103 bands, k·p interpolation between the k-points): 65 s on 4 vCPUs (AMD EPYC)."]}}